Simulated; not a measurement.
{"formula": "AgNi(SO4)2", "space_group": "P-1", "property": "lattice thermal conductivity", "of": {"temperature_K": 300}, "method": {"name": "the phonons' Boltzmann equation with three-phonon, four-phonon and isotope scattering but none by spins, and wave-like tunnelling between branches, on forces from r²SCAN+U", "program": "The DFT code, and phono3py 4.13, with our own scripts for the force constants, the four-phonon rates and the isotopes' scattering", "known_error": "In our test of r²SCAN near 300 K on 7 crystals with such strongly damped phonons, it was typically a factor of 1.4 from the measured value, and mostly too low. None of those was a metal or a magnet, or held hydrogen. Our first tests had four-phonon rates from the quartic constants alone. With this record's method, on r²SCAN's or r²SCAN+rVV10's forces from the DFT code, 68 crystals' conductivities near 300 K lay a median of 12% above their measured values, and missed them by a factor of 1.3 on average. Most of those have no molecular ion."}, "notes": ["The crystal is taken as perfectly ordered, and any mixing of its elements on one kind of site, as in a solid solution, would usually lower the conductivity, and greatly if their masses differ widely.", "The conductivity is a mean over directions, for the perfect lattice as it is at 0 K, whether or not that survives to this temperature.", "The force constants were fitted to the forces in 70 randomly displaced supercells, with Born charges found by perturbation theory with PBEsol+U, on the crystal as relaxed in that, with a U of 6.2 eV on Ni.", "The forces are those of the antiferromagnetic state that was calculated, at 0 K. Heat that the spins carry is left out, and so is their scattering of phonons. That scattering would lower the lattice's part, above all where the spins are disordered. In our test at 300 K, MnF₂, MnO and MnTe, and NiO and Fe₂O₃ with a U, came out at 0.7 to 1.4 times their measured conductivities, but Cr₂O₃ at 3.4 times.", "The strongest bonds set the cubic forces' share, which says little of a loosely held atom.", "The carriers' medians are weighted by the heat that each mode carries, and that of the free path needn't be the product of the other two. These medians follow whichever modes still carry the heat, so more scattering can raise them.", "The carriers' speed along a direction is only its part that way, and the figures that name no direction are of the mean.", "Branches are counted from the lowest at each wavevector.", "The phonons' mesh has 275 wavevectors, and a listed mode's share of the heat is that of all its equivalent wavevectors together. The modes nearest Γ also stand for the longer waves that the mesh misses, so their shares, and those of the lowest frequencies, depend on the mesh. The four-phonon rates are sampled at random, so the lifetime and share of a mode that is scattered mostly that way can be far off.", "Tunnelling between branches is in the conductivity, and is left out of the shares of the heat and of the medians.", "The heat capacity and the diffusivity too are the vibrations' alone.", "Wavevectors q are in the reciprocal axes of the conventional cell.", "The remaining notes are on the crystal's structure and ground state.", "In our tests on oxides of divalent Mn or Ni, the gap in r²SCAN with a U was mostly too narrow, by up to 1.8 eV.", "r²SCAN+U can choose the wrong magnetic order, or give one to a crystal that really has none."], "caution": "Some of these results are doubtful; see the notes after them.", "structure": {"cell": {"a": 4.805, "b": 8.268, "c": 8.412, "alpha": 114.94, "beta": 96.77, "gamma": 91.2}, "sites": [["Ag", "2i", 0.1608, 0.2052, 0.0074], ["Ni", "2i", 0.2219, 0.7236, 0.4522], ["S", "2i", 0.2369, 0.028, 0.306], ["S", "2i", 0.3283, 0.5335, 0.742], ["O", "2i", 0.0239, 0.4976, 0.745], ["O", "2i", 0.0943, 0.1877, 0.3985], ["O", "2i", 0.0984, 0.8644, 0.3033], ["O", "2i", 0.1979, 0.9889, 0.1095], ["O", "2i", 0.3696, 0.6192, 0.6258], ["O", "2i", 0.4392, 0.6613, 0.9298], ["O", "2i", 0.4616, 0.9509, 0.6339], ["O", "2i", 0.47, 0.3676, 0.6956]], "relaxed_in": "r²SCAN+U (U = 2.4 eV on Ni)", "starting_structure": "a calculated one from the Alexandria database"}, "values": {"conductivity_W_per_m_K": 1.3, "conductivity_by_axis_W_per_m_K": {"a": 1.4, "b": 1.4, "c": 0.95}, "principal_conductivities_W_per_m_K": [0.81, 1.3, 1.9], "isotopically_pure_conductivity_W_per_m_K": 1.3, "conductivity_in_100_nm_grains_W_per_m_K": 1.2, "conductivity_by_axis_within_one_100_nm_grain_W_per_m_K": {"a": 1.3, "b": 1.2, "c": 0.84}, "frequency_below_which_heat_is_carried_in_100_nm_grains_cm-1": {"50%": 57, "90%": 187}, "percent_of_heat_by_the_lowest_three_branches_in_100_nm_grains": 47, "lattice_thermal_diffusivity_mm2_per_s": 0.59, "isochoric_heat_capacity_MJ_per_m3_K": 2.21, "heat_carriers": {"median_free_path_nm": 4.6, "median_speed_km_per_s": 2.0, "median_lifetime_ps": 2.6, "percent_of_heat_capacity_that_carries_half_the_heat": 1.2}, "heat_carriers_along_the_best_direction": {"median_speed_km_per_s": 1.6, "median_lifetime_ps": 1.9, "percent_of_heat_capacity_that_carries_half_the_heat": 1.1}, "heat_carriers_along_the_worst_direction": {"median_speed_km_per_s": 1.1, "median_lifetime_ps": 2.8, "percent_of_heat_capacity_that_carries_half_the_heat": 0.86}, "frequency_below_which_heat_is_carried_cm-1": {"50%": 43, "90%": 177}, "percent_of_heat_by_frequency_cm-1": {"0 to 25": 25, "25 to 50": 28, "50 to 75": 11, "75 to 100": 8, "100 to 125": 7, "125 to 150": 7, "150 to 175": 4, "175 to 200": 3, "200 to 225": 2, "over 225": 5}, "percent_of_heat_by_branch": {"1": 23, "2": 17, "3": 13, "4": 7, "5": 4, "6": 3, "7 to 72": 33}, "modes_that_carry_the_most_heat": [{"branch": 2, "at": "q = (0, 1/5, −1/5)", "equivalent_wavevectors": 2, "frequency_cm-1": 23, "speed_km_per_s": 2.6, "lifetime_ps": 27, "percent_of_heat": 4.0}, {"branch": 1, "at": "q = (1/11, 0, 0)", "equivalent_wavevectors": 2, "frequency_cm-1": 15, "speed_km_per_s": 2.7, "lifetime_ps": 34, "percent_of_heat": 3.8}, {"branch": 3, "at": "q = (1/11, 0, 0)", "equivalent_wavevectors": 2, "frequency_cm-1": 33, "speed_km_per_s": 5.6, "lifetime_ps": 6.5, "percent_of_heat": 3.1}, {"branch": 1, "at": "q = (0, 1/5, −1/5)", "equivalent_wavevectors": 2, "frequency_cm-1": 17, "speed_km_per_s": 2.0, "lifetime_ps": 26, "percent_of_heat": 2.4}, {"branch": 1, "at": "q = (1/11, 0, −1/5)", "equivalent_wavevectors": 2, "frequency_cm-1": 20, "speed_km_per_s": 3.0, "lifetime_ps": 12, "percent_of_heat": 2.1}, {"branch": 3, "at": "q = (0, 0, 1/5)", "equivalent_wavevectors": 2, "frequency_cm-1": 35, "speed_km_per_s": 4.2, "lifetime_ps": 5.3, "percent_of_heat": 2.0}, {"branch": 2, "at": "q = (1/11, 0, 0)", "equivalent_wavevectors": 2, "frequency_cm-1": 20, "speed_km_per_s": 3.0, "lifetime_ps": 14, "percent_of_heat": 1.8}, {"branch": 1, "at": "q = (0, 1/5, 0)", "equivalent_wavevectors": 2, "frequency_cm-1": 22, "speed_km_per_s": 2.4, "lifetime_ps": 14, "percent_of_heat": 1.8}], "heat_capacity_weighted_anharmonic_linewidth_percent_of_frequency": 4.1, "cubic_forces_at_classical_thermal_displacements_percent_of_harmonic": 14, "four_phonon_percent_of_heat_carrying_phonons_scattering": 19, "tunnelling_percent_of_conductivity": 30}, "ground_state": {"method": "r²SCAN+U", "program": "dft", "energy_above_hull_meV_per_atom": 44, "magnetic_order": "antiferromagnetic"}, "notes_on_the_results": {"notes": ["The isotopes' scattering is by Tamura's formula, with each atom's density of modes from our own sum over 13,888 wavevectors, in place of phono3py's widths.", "The four-phonon rates are our own sum of the golden rule. Beside the quartic constants, their amplitude has the cubic ones in second order, which cancel much of the quartic term where stiff bonds swing.", "Resonances, which the three-phonon rates already count, are subtracted from the four-phonon ones, and a rate that then falls below zero is set to zero.", "The direction of the lowest principal value lies 29° from c.", "The mean conductivity may not be converged, since in the relaxation-time approximation it changes by 15% between a coarser mesh of phonons and this one.", "The conductivity would be 18% higher without four-phonon scattering, and unchanged in the relaxation-time approximation.", "Our own correction for the longest sound waves, which phono3py's mesh samples poorly, gives 10% of the conductivity.", "The grains' walls are taken to scatter every phonon. The conductivity in grains includes 0.39 W/(m K) of tunnelling, which was calculated again with the walls' scattering added to the modes' widths. The values by axis within one grain include tunnelling.", "Tunnelling isn't calculated again for the mean values without four-phonon scattering and with one isotope of each element, but is held at 0.39 W/(m K).", "By the fitted force constants, the lowest optical mode at Γ is 46 cm⁻¹, with 88% of its kinetic energy on Ag; and the lowest mode of the waves that double the cell, at q = (0, 1/2, 1/2), is 33 cm⁻¹, with 56% of its kinetic energy on Ag and 27% on O. Under 40 cm⁻¹ the fit can be off by tens of cm⁻¹, and can hide a weak instability. A mode can be low because its atoms are heavy, so these shares needn't show which atom is held most loosely.", "At 300 K its phonons are strongly damped. Heat then also shifts their frequencies, which is left out, and can change the value by a third or more.", "A separate calculation of its harmonic spectrum, by frozen waves, found no imaginary mode at its own wavevectors.", "The remaining notes are on the crystal's structure and ground state.", "The crystal's relaxation began in space group R-3 with 12 atoms in the primitive cell, and didn't keep that symmetry.", "The crystal lies 44 meV per atom above another structure of this formula, one from our own calculations in space group P-1 too but with its atoms arranged differently."]}, "run_times": {"this_property": ["Drawing of randomly displaced supercells: 6 s on 4 vCPUs (AMD EPYC).", "r²SCAN+U single point, 72 runs (spin-polarised): from 2.4 min (144 atoms, 12 k-points) to 68 min (240 atoms, 12 k-points) on 16 vCPUs, summing to 15 h.", "r²SCAN+U single point, 2 runs (240 atoms, 24 k-points, spin-polarised): 17 to 20 min each on 32 vCPUs (Intel Xeon).", "PBEsol+U single point, 3 runs (48 atoms, spin-polarised): from 17 s (3×3×3 k-mesh) to 1.7 min (64 k-points) on 16 vCPUs, summing to 2.3 min.", "PBEsol+U search for the lowest filling of the orbitals (48 atoms, 8 k-points, spin-polarised, light settings): 61 s on 16 vCPUs (Intel Xeon).", "PBEsol+U relaxation (48 atoms, 36 k-points, spin-polarised, 8 steps): 99 s on 16 vCPUs (Intel Xeon).", "PBEsol+U single point with band energies, 2 runs (48 atoms, 64 k-points, spin-polarised): 2.6 min (bands at 76 k-points) and 4.2 min (bands at 155 k-points) on 16 vCPUs (Intel Xeon).", "PBEsol+U DFPT permittivity and Born charges with their ground state (48 atoms, 64 k-points, further k-points of its own for the field's response, spin-polarised): 31 min on 16 vCPUs (Intel Xeon).", "phono3py and our own script, phonon Boltzmann transport with three-phonon scattering and randomly sampled four-phonon processes, after a fit of force constants to given forces (24 atoms, 275 three-phonon q-points): 25 min on 16 vCPUs (Intel Xeon).", "Together these used 270 vCPU-hours."]}}